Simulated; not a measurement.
{"formula": "Ag2SnF6", "space_group": "P2_1/c", "property": "Bader charges", "method": {"name": "r²SCAN, with Bader's analysis of the density", "program": "our DFT code", "known_error": "In our tests on over 100 crystals, our DFT code's and VASP's mean charges of an element differed by 0.01 e in the median, and by about 0.3 e at most, in perchlorates, where our DFT code's match a calculation with all the electrons."}, "notes": ["A Bader charge is not an oxidation state: in a salt it's usually smaller, and in an alloy it also counts how the atoms share the space.", "Our own script averages the atoms' charges, and gives any maximum of the density on a bond between two like atoms of a non-metal or metalloid to those atoms.", "The values leave out spin–orbit coupling.", "The remaining notes are on the crystal's structure and ground state.", "r²SCAN puts Cu's and Ag's filled d levels too high, so such a compound's gap is typically 1 to 2 eV too narrow, and can close."], "caution": "The crystal's structure or ground state is in some doubt; see the notes after the results.", "values": {"mean_charges_e": {"Ag": 0.82, "Sn": 2.81, "F": -0.74}, "mean_basin_volumes_Å3": {"Ag": 20.3, "Sn": 9.2, "F": 15.1}}, "structure": {"cell": {"a": 5.935, "b": 5.987, "c": 9.616, "beta": 119.24}, "sites": [["Ag", "4e", 0.3228, 0.0716, 0.7737], ["Sn", "2a", 0, 0, 0], ["F", "4e", 0.0395, 0.0977, 0.2067], ["F", "4e", 0.2439, 0.7502, 0.1053], ["F", "4e", 0.3043, 0.1836, 0.0414]], "relaxed_in": "r²SCAN", "starting_structure": "a calculated one from the Open Quantum Materials Database"}, "ground_state": {"method": "r²SCAN", "program": "our DFT code", "energy_above_hull_meV_per_atom": 23, "magnetic_order": "none"}, "notes_on_the_results": {"notes": ["The basins leave out 6% of the cell, where the density is under 0.001 electrons per bohr³.", "The remaining notes are on the crystal's structure and ground state.", "The crystal's relaxation moved far from the starting structure.", "The crystal lies 23 meV per atom above another structure of this formula, one from our own calculations in space group C2/m."]}, "run_times": {"this_property": ["Our DFT code, r²SCAN single point with Bader charges (18 atoms, 150 k-points): 12 s on 16 vCPUs (AMD EPYC)."]}}